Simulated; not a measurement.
{"title": "HF breaking the last Si–N back bond of (*NH)SiF(CH₃)₂, with H₂O as the proton's relay, on α-cristobalite SiO₂(101) with 4.9 single silanols per nm²", "sort": "cleavage of the last back bond", "process": "chemical etching, by neutral molecules or atoms in a vacuum, with no ions, light or solvent", "equation": "(*NH)SiF(CH₃)₂ + HF(g) + H₂O(g) → *NH₂ + H₂O(g) + SiF₂(CH₃)₂(g)", "notation": "A star marks an atom that is bound to the rest of the solid, a dot a dangling bond, and (g) one molecule or atom in the gas.", "surface": "α-cristobalite SiO₂(101) with 4.9 single silanols per nm². In place of one OH, a further Si atom with CH₃, CH₃ and F was bound to the surface through NH.", "molecules": ["HF, hydrogen fluoride", "H₂O, water"], "series": [{"series": "A molecule breaks one of a surface atom's bonds (the etchant: HF; the surface: α-cristobalite SiO₂(101) with 4.9 single silanols per nm²; the site: 1; the bond: to *NH (a back bond); the atom's end groups: F(CH₃)₂; the atom's bonds to the solid: 1; the added atom: Si through NH)", "what_changes": "the proton's relay", "here": "H₂O"}, {"series": "A molecule breaks one of a surface atom's bonds (the etchant: HF; the proton's relay: H₂O; the surface: α-cristobalite SiO₂(101) with 4.9 single silanols per nm²; the site: 1; the bond: to *NH (a back bond); the atom's bonds to the solid: 1; the added atom: Si through NH)", "what_changes": "the atom's end groups", "here": "F(CH₃)₂"}], "method": {"slab": "The slab was cut from the bulk crystal, with two sheets of tetrahedra. Its lowest layers are held at the bulk's places, and their cut bonds are capped with H. Its top was annealed with the learned potential PET-MAD-S 1.6, and r²SCAN+rVV10 then chose among several forms. For this record DFT relaxed all but the 40 held atoms of the slab's 122 (Si₃₃C₂H₂₂NO₆₃F), in a periodic cell of 12.86 by 12.86 Å at 99° (1.63 nm²) that is 25 Å high. The cell's sides and the held atoms' places were set beforehand, with our DFT code, another plane-wave PAW code.", "dft": "Plane-wave PAW DFT in VASP 6.6.1, with a cutoff of 500 eV, the Γ point alone, Gaussian smearing of 0.01 eV and a dipole correction. Each gas is one molecule in a box, at the same cutoff. The PAW datasets are VASP's C_GW_new, F_GW_new, H_GW, N_GW_new, O_GW_new and Si, whose projectors are applied in real space on slabs. Structures were converged on r²SCAN+rVV10's own forces, to 0.03 eV/Å unless a doubt says otherwise, by our optimiser, in which a learned potential only chooses the next point. Each energy is then a single point from a fresh start, with its total moment held at a whole number. Where a closed shell on a slab had orbitals that polarise easily, or a narrow gap, a start with opposed moments was tried too, and a triplet if that won, if the gap was narrow or, in r²SCAN+rVV10, if one atom had filled and empty levels close together. A molecule with a small gap was tried at other total moments. Other methods began from r²SCAN+rVV10's moments, and on a slab kept an open shell's total. The lowest state is given, and that search can miss a lower one. The values in HSE06-D3(BJ), rev-vdW-DF2 and RPBE are such single points on r²SCAN+rVV10's structures, and not those methods' own minima or saddles. RPBE has no dispersion term, so can put a state that dispersion binds, as it does a large adsorbed molecule, far too high. Short launches in RPBE start each run, seed its spins, and print the charges of r²SCAN+rVV10's orbitals, which they then hold still. Their energies and forces, of which VASP can warn, aren't used. HSE06's exact exchange is on VASP's coarser grid (PRECFOCK = Fast), which by an estimate puts about 1% of such cases off by 0.02 to 0.05 eV, or over 10% of a small value.", "search": "Paths were searched with the potential PET-MAD (PET-MAD-S 1.6, learned from r²SCAN without spin), with D3(BJ) added. From 1 choice of reacting atoms it relaxed 168 poses with the bonds half made, tried to climb from 18 of them to saddles, and drove the bonds from 16 other starts, and found 34 paths, repeats included. 7 of the lowest paths were then tried in DFT. The record gives one that runs downhill from the gas if there is one, and otherwise the lowest, preferring those without side reactions. Each saddle has a negative curvature in DFT, and was followed down on both sides. A lower path, or another reaction altogether, may exist. Any barrier between the gas and the path's start wasn't searched for in DFT. Beside those counts, a second search from 29 new starts, with another learned potential, offered DFT two further paths. The lowest product was also sought by a second search, from new starts. Adsorbed forms were then sought again, by 236 relaxations on PET-MAD, this time also keeping those in which a proton passes to a base. DFT relaxed 1 of the new forms, which gave the adsorbed complex.", "clusters": "A value “on a cluster” is the slab's in HSE06-D3(BJ), plus the named method's less HSE06-D3(BJ)'s on C2H13F2NOSi2, which is cut from each structure around the reacting atoms, with H on its 3 cut bonds. A gas is its own cluster. Those runs are PySCF's, all-electron and scalar-relativistic (X2C), with density fitting and no counterpoise correction. The functionals are in x2c-TZVPPall with added diffuse functions, and the VV10 and rVV10 terms are evaluated on densities that were converged without them. CCSD(T) is on restricted Hartree–Fock orbitals in x2c-TZVPPall, with a frozen core, and without the empty natural orbitals that MP2 and HSE06 hardly fill. MP2 adds those orbitals and the step to x2c-QZVPPall with diffuse functions, without extrapolating. Whatever the cluster leaves out, such as most of a molecule's binding by dispersion, stays the hybrid's. As a test of the cut, the change from r²SCAN+rVV10 to HSE06-D3(BJ) in the barrier differs by 0.02 eV between cluster and slab, or 3% of that value. In six steps of deposition, ωB97M-V's values on a cluster lay a mean 0.07 eV (6%) from its values on the whole slab in our DFT code, mostly binding more, and 0.19 eV (25%) for one adsorption.", "zero_point_terms": "They are harmonic, from the vibrations of 18 atoms at and around the reacting bonds, with all the others held. DFT's are from central differences of 0.03 Å, which soften the turning of an X–H, so that a free H₂'s or HF's reads up to about 200i cm⁻¹. "}, "known_errors": ["Where 17 saddles from the same search were set against experiments, mostly for small molecules on silicon and metals, r²SCAN+rVV10's energy from the gas was off by 0.38 eV on average (70% of their mean size), and too low in 16. Against seven measured activation energies of eliminations from silanes, halodisilanes and germanes in the gas, r²SCAN+rVV10 with zero-point terms was off by 0.18 eV on average (8%), and missed our mark on the changes between like reactions (0.28 eV off, or about 100% of their mean size). On those molecules ωB97M-V (7%) and CCSD(T) (5%) met our marks. The highest step of one atom's removal didn't predict the measured activation energies of eight whole etches of Si and SiO₂, and missed our mark. Three of those, all by halogens or their atoms, had a stage for which no path to a stable product was found, and the other five were off by 0.8 eV on average (about 80%). These checks, and any counts of repeated searches, are from calculations in our DFT code, another code. The quickest 26 of 28 steps that were searched afresh in both codes had the same sort of outcome, though in one a search found only a part of the path. Their r²SCAN+rVV10 barriers and other energies differed by a mean 0.018 eV (under 2%), and by at most 0.05 eV but for two reaction energies (0.13 and 0.28 eV), whose searches probably found different products. The other 2 weren't compared.", "In a random 44 steps with a whole barrier, a harder search from another seed moved that by a mean 0.04 eV (3%), and lowered no highest saddle by over 0.05 eV, but in two it found only a barrier 0.3 or 0.5 eV (5 or 48%) higher. Of eight with a partial or stray path, it lowered one by 1.05 eV (75% of those barriers' mean). Of 11 with no barrier, it gave a saddle in one. ", "Energies are electronic ones, extrapolated to no smearing, with no zero-point, thermal or entropy terms and no spin–orbit coupling. They hold for this slab and coverage, and the slab's size wasn't varied for this case.", "A lower adsorbed form may still lie nearby. "], "doubts": ["Some of these results are doubtful; see the notes after them."], "reacting_bonds": {"mechanism_searched": "The reacting Si atom gains F, and the N atom from which it parts gains H. The proton goes by way of H₂O, which takes it and gives up one of its own.", "site_and_mechanism": "by a relay", "bonds_to_form": ["Si112–F123", "O125–H124", "N111–H126"], "bonds_to_break": ["F123–H124", "O125–H126", "Si112–N111"]}, "outcome": "Two saddles were found on the path. The step's largest rise is from the path's end to the products apart.", "values": [{"quantity": "barrier", "definition": "The energy of saddle 1 less that of the adsorbed complex. It's the path's largest rise from a minimum to a later saddle. The path itself starts 0.42 eV above the latter, and no barrier between those two was calculated.", "eV": {"r²SCAN+rVV10": 0.7, "CCSD(T) on a cluster": 0.89, "HSE06-D3(BJ)": 0.84, "rev-vdW-DF2": 0.73, "RPBE": 1.06, "ωB97M-V on a cluster": 0.77}, "agreement": "The slab's 3 methods with dispersion span 0.14 eV, or 20% of r²SCAN+rVV10's value.", "zero_point_term_to_add_eV": {"r²SCAN+rVV10": -0.03}}, {"quantity": "saddle's energy from the gas", "definition": "The energy of saddle 1 less that of the reactants apart. It's negative where the saddle lies below the gas's level.", "eV": {"r²SCAN+rVV10": -0.7, "CCSD(T) on a cluster": -0.3, "HSE06-D3(BJ)": -0.49, "rev-vdW-DF2": -0.62, "RPBE": 0.24, "ωB97M-V on a cluster": -0.47}, "agreement": "The slab's 3 methods with dispersion agree on the sign, and span 0.21 eV, or 30% of r²SCAN+rVV10's value. RPBE, without dispersion, has the opposite sign to r²SCAN+rVV10.", "zero_point_term_to_add_eV": {"r²SCAN+rVV10": 0.15}}, {"quantity": "reverse barrier", "definition": "The energy of saddle 1 less that of the path's end. It's the largest such rise on the way back from the path's end.", "eV": {"r²SCAN+rVV10": 0.85, "CCSD(T) on a cluster": 1.1, "HSE06-D3(BJ)": 0.9, "rev-vdW-DF2": 0.78, "RPBE": 1.18, "ωB97M-V on a cluster": 0.96}, "agreement": "The slab's 3 methods with dispersion span 0.12 eV, or 14% of r²SCAN+rVV10's value.", "zero_point_term_to_add_eV": {"r²SCAN+rVV10": -0.03}}, {"quantity": "largest rise", "definition": "Each method's own largest rise from one state to a later one, between the reactants and the products, among the states that it calculated. In r²SCAN+rVV10 it's from the path's end to the products apart.", "eV": {"r²SCAN+rVV10": 0.96, "CCSD(T) on a cluster": 0.91, "HSE06-D3(BJ)": 0.95, "rev-vdW-DF2": 0.82, "RPBE": 1.06, "ωB97M-V on a cluster": 0.95}, "agreement": "The slab's 3 methods with dispersion span 0.14 eV, or 15% of r²SCAN+rVV10's value.", "zero_point_term_to_add_eV": {"r²SCAN+rVV10": -0.11}}, {"quantity": "adsorption energy", "definition": "The energy of the adsorbed complex less that of the reactants apart. It's negative where the gas binds, before it reacts. Only places near the reacting sites were searched.", "eV": {"r²SCAN+rVV10": -1.41, "CCSD(T) on a cluster": -1.19, "HSE06-D3(BJ)": -1.33, "rev-vdW-DF2": -1.35, "RPBE": -0.82, "ωB97M-V on a cluster": -1.24}, "agreement": "The slab's 3 methods with dispersion agree on the sign, and span 0.08 eV, or 6% of r²SCAN+rVV10's value. RPBE, without dispersion, has the same sign as r²SCAN+rVV10.", "zero_point_term_to_add_eV": {"r²SCAN+rVV10": 0.18}}, {"quantity": "reaction energy", "definition": "The energy of the products apart less that of the reactants apart. It's negative where the step releases energy. The surface after was relaxed from this path's end, and may not be in its lowest form.", "eV": {"r²SCAN+rVV10": -0.59, "CCSD(T) on a cluster": -0.49, "HSE06-D3(BJ)": -0.44, "rev-vdW-DF2": -0.57, "RPBE": -0.94, "ωB97M-V on a cluster": -0.49}, "agreement": "The slab's 3 methods with dispersion agree on the sign, and span 0.15 eV, or 25% of r²SCAN+rVV10's value. RPBE, without dispersion, has the same sign as r²SCAN+rVV10.", "zero_point_term_to_add_eV": {"r²SCAN+rVV10": 0.07}}, {"quantity": "reaction energy before anything leaves", "definition": "The energy of the path's end less that of the reactants apart.", "eV": {"r²SCAN+rVV10": -1.56, "CCSD(T) on a cluster": -1.41, "HSE06-D3(BJ)": -1.39, "rev-vdW-DF2": -1.4, "RPBE": -0.94, "ωB97M-V on a cluster": -1.43}, "agreement": "The slab's 3 methods with dispersion agree on the sign, and span 0.17 eV, or 11% of r²SCAN+rVV10's value. RPBE, without dispersion, has the same sign as r²SCAN+rVV10.", "zero_point_term_to_add_eV": {"r²SCAN+rVV10": 0.19}}, {"quantity": "desorption energy of what leaves", "definition": "The energy of the products apart less that of the path's end. It includes the surface's relaxation afterwards, and no barrier to it was searched for.", "eV": {"r²SCAN+rVV10": 0.96, "CCSD(T) on a cluster": 0.91, "HSE06-D3(BJ)": 0.95, "rev-vdW-DF2": 0.82, "RPBE": 0.0, "ωB97M-V on a cluster": 0.95}, "agreement": "The slab's 3 methods with dispersion agree on the sign, and span 0.14 eV, or 15% of r²SCAN+rVV10's value.", "zero_point_term_to_add_eV": {"r²SCAN+rVV10": -0.11}}], "rate_constants": {"about": "log₁₀ of rates in s⁻¹ over one saddle at one site, by harmonic transition-state theory. Each takes its method's energies, and r²SCAN+rVV10's quantum vibrations of the atoms that the zero-point terms cover, with those under 50 cm⁻¹ raised to that. The spread is that of the methods with dispersion. It isn't the whole error, since tunnelling, other paths, anharmonic motion and the other atoms' entropy are left out. None is given where a barrier is too low for the theory, or from a molecule that the method binds by under 3kT. They haven't been checked against measurements, and aren't rates of growth or etching.", "tables": [{"of": "From the adsorbed complex over saddle 1. The molecule can desorb instead, so this doesn't rank gases by how readily they react. The products lie above this saddle, so the whole step can be far slower.", "rates": [{"celsius": 25, "log10_per_second": {"r²SCAN+rVV10": 0.8, "CCSD(T) on a cluster": -2.3, "HSE06-D3(BJ)": -1.5, "rev-vdW-DF2": 0.3, "RPBE": -5.2, "ωB97M-V on a cluster": -0.3}, "spread_in_decades": 3.1}, {"celsius": 250, "log10_per_second": {"r²SCAN+rVV10": 5.7, "CCSD(T) on a cluster": 3.9, "HSE06-D3(BJ)": 4.4, "rev-vdW-DF2": 5.4, "RPBE": 2.3, "ωB97M-V on a cluster": 5.1}, "spread_in_decades": 1.8}, {"celsius": 600, "log10_per_second": {"r²SCAN+rVV10": 8.3, "CCSD(T) on a cluster": 7.2, "HSE06-D3(BJ)": 7.5, "rev-vdW-DF2": 8.1, "RPBE": 6.2, "ωB97M-V on a cluster": 7.9}, "spread_in_decades": 1.1}]}, {"of": "Backwards from the path's end over saddle 1. The molecule can desorb instead, so this doesn't rank gases by how readily they react.", "rates": [{"celsius": 25, "log10_per_second": {"r²SCAN+rVV10": -2.8, "CCSD(T) on a cluster": -7.1, "HSE06-D3(BJ)": -3.6, "rev-vdW-DF2": -1.5, "RPBE": null, "ωB97M-V on a cluster": -4.6}, "spread_in_decades": 5.6}, {"celsius": 250, "log10_per_second": {"r²SCAN+rVV10": 2.7, "CCSD(T) on a cluster": 0.3, "HSE06-D3(BJ)": 2.3, "rev-vdW-DF2": 3.4, "RPBE": null, "ωB97M-V on a cluster": 1.7}, "spread_in_decades": 3.1}, {"celsius": 600, "log10_per_second": {"r²SCAN+rVV10": 5.6, "CCSD(T) on a cluster": 4.1, "HSE06-D3(BJ)": 5.3, "rev-vdW-DF2": 6.0, "RPBE": null, "ωB97M-V on a cluster": 4.9}, "spread_in_decades": 1.9}]}]}, "notes": ["Where two minima follow each other on the path, the saddle between them wasn't located. They can differ in conformation or in bonding.", "A separate search over sites and conformers found no product of this equation alone that lies more than 0.05 eV below this path's."], "states": {"about": "All of these are r²SCAN+rVV10's, unless a key names another method. An atom's number is its place in the cell, and a bonded neighbour is any atom within about 1.3 times the sum of the covalent radii, which at a saddle can be a mere contact. Energies count from the surface before the step, with any arriving gas far away. An imaginary wavenumber is from DFT's curvature along a direction that the optimiser's model gave, so its size is roughly a lower limit. Stiff vibrations are the harmonic ones above 1300 cm⁻¹, of the atoms around the reacting bonds alone. A slab's gap and edges are those of the whole thin slab at its k-points, surface states and underside included, so they aren't the material's own. Where a molecule has no bound empty level, its LUMO is a state of its box. The dipole is the whole cell's, and is positive where its positive end is on top. Bader's charges are from VASP's smooth valence density, in basins that critic2 found, and in tests lay up to 0.23 e from those of our DFT code (about 6% of Si's, and 10% of H's). ", "in_order": [{"state": "the surface before the step", "is": "a minimum", "lengths_Å": {"Si112–N111": 1.71}, "bonded_neighbours_Å": {"N111": "H122 1.02, Si81 1.70, Si112 1.71", "Si112": "F121 1.65, N111 1.71, C113 1.84, C117 1.84"}, "bader_charges_e": {"N111": -2.03, "Si112": 2.98}, "gap_eV": {"r²SCAN+rVV10": 6.01, "HSE06-D3(BJ)": 6.88}, "band_edges_from_the_vacuum_eV": {"r²SCAN+rVV10": {"highest_filled": -7.14, "lowest_empty": -1.13}, "HSE06-D3(BJ)": {"highest_filled": -7.9, "lowest_empty": -1.02}}, "dipole_e_Å": 0.33, "angles_deg": {"Si112–N111–Si81": 124}}, {"state": "the first arriving gas", "is": "a molecule of HF", "lengths_Å": {"F123–H124": 0.92}, "stiff_vibrations_per_cm": [4055], "bonded_neighbours_Å": {"F123": "H124 0.92", "H124": "F123 0.92"}, "bader_charges_e": {"F123": -0.77, "H124": 0.77}, "homo_lumo_gap_eV": {"r²SCAN+rVV10": 9.72, "HSE06-D3(BJ)": 10.73}}, {"state": "the second arriving gas", "is": "a molecule of H₂O", "lengths_Å": {"O125–H126": 0.96}, "stiff_vibrations_per_cm": [1629, 3778, 3882], "bonded_neighbours_Å": {"O125": "H126 0.96, H127 0.96", "H126": "O125 0.96"}, "bader_charges_e": {"O125": -1.25, "H126": 0.62}, "homo_lumo_gap_eV": {"r²SCAN+rVV10": 7.19, "HSE06-D3(BJ)": 7.95}}, {"state": "the adsorbed complex", "is": "a minimum off the path, the lowest that was found with the gas whole, which may lie at another site", "energy_eV": -1.41, "lengths_Å": {"O125–H124": 1.31, "F123–H124": 1.06, "O125–H126": 0.97, "F123–H103": 1.63, "H127–O100": 1.71}, "bonded_neighbours_Å": {"O100": "H104 0.97, Si76 1.64", "H103": "O99 0.98", "F123": "H124 1.06", "H124": "F123 1.06", "O125": "H126 0.97, H127 0.98", "H126": "O125 0.97", "H127": "O125 0.98"}, "bader_charges_e": {"O100": -1.49, "H103": 0.71, "F123": -0.8, "H124": 0.74, "O125": -1.36, "H126": 0.71, "H127": 0.71, "sum over the atoms from the gas": 0.0}, "gap_eV": {"r²SCAN+rVV10": 6.24, "HSE06-D3(BJ)": 7.17}, "dipole_e_Å": 0.1}, {"state": "the path's start", "is": "a minimum", "energy_eV": -0.99, "lengths_Å": {"Si112–F123": 3.16, "O125–H124": 1.55, "N111–H126": 2.18, "F123–H124": 0.97, "O125–H126": 0.97, "Si112–N111": 1.73}}, {"state": "saddle 1", "is": "a saddle", "energy_eV": -0.7, "lengths_Å": {"Si112–F123": 1.93, "O125–H124": 1.12, "N111–H126": 1.75, "F123–H124": 1.25, "O125–H126": 1.02, "Si112–N111": 1.79}, "angles_deg": {"H124–F123–Si112": 112, "N111–Si112–F123": 87, "F123–H124–O125": 158, "H126–O125–H124": 94, "O125–H126–N111": 145, "Si112–N111–H126": 107}, "imaginary_wavenumber_per_cm": 236, "bonded_neighbours_Å": {"N111": "H122 1.02, Si81 1.72, Si112 1.79", "Si112": "F121 1.79, F123 1.93, N111 1.79, C117 1.86, C113 1.86", "F123": "H124 1.25, Si112 1.93", "H124": "O125 1.12, F123 1.25", "O125": "H127 0.99, H126 1.02, H124 1.12", "H126": "O125 1.02"}, "bader_charges_e": {"N111": -1.94, "Si112": 2.98, "F123": -0.83, "H124": 0.71, "O125": -1.35, "H126": 0.69}, "gap_eV": {"r²SCAN+rVV10": 5.88, "HSE06-D3(BJ)": 6.74}, "dipole_e_Å": 0.03}, {"state": "intermediate 1", "is": "a minimum", "energy_eV": -1.3, "lengths_Å": {"Si112–F123": 1.68, "O125–H124": 0.97, "N111–H126": 1.05, "F123–H124": 2.17, "O125–H126": 1.73, "Si112–N111": 1.91}}, {"state": "intermediate 2", "is": "a minimum", "energy_eV": -1.36, "lengths_Å": {"Si112–F123": 1.69, "O125–H124": 0.97, "N111–H126": 1.04, "F123–H124": 2.06, "O125–H126": 1.87, "Si112–N111": 1.92}, "bonded_neighbours_Å": {"N111": "H122 1.03, H126 1.04, Si81 1.78, Si112 1.92", "Si112": "F123 1.69, F121 1.84, C113 1.86, C117 1.86, N111 1.92", "F123": "Si112 1.69", "H124": "O125 0.97", "O125": "H124 0.97, H127 0.97", "H126": "N111 1.04"}, "bader_charges_e": {"N111": -1.77, "Si112": 3.0, "F123": -0.88, "H124": 0.68, "O125": -1.33, "H126": 0.53}, "gap_eV": {"r²SCAN+rVV10": 6.01, "HSE06-D3(BJ)": 6.93}, "dipole_e_Å": -0.13}, {"state": "saddle 2", "is": "a saddle", "energy_eV": -1.15, "lengths_Å": {"Si112–F123": 1.66, "O125–H124": 0.96, "N111–H126": 1.03, "F123–H124": 2.39, "O125–H126": 1.97, "Si112–N111": 2.1}, "angles_deg": {"H124–F123–Si112": 140, "N111–Si112–F123": 80, "F123–H124–O125": 115, "H126–O125–H124": 96, "O125–H126–N111": 150, "Si112–N111–H126": 106}, "bonded_neighbours_Å": {"N111": "H122 1.02, H126 1.03, Si81 1.76, Si112 2.10", "Si112": "F123 1.66, F121 1.73, C117 1.86, C113 1.87, N111 2.10", "F123": "Si112 1.66", "H124": "O125 0.96", "O125": "H124 0.96, H127 0.98", "H126": "N111 1.03"}, "bader_charges_e": {"N111": -1.71, "Si112": 3.01, "F123": -0.87, "H124": 0.67, "O125": -1.33, "H126": 0.52}, "gap_eV": {"r²SCAN+rVV10": 5.69, "HSE06-D3(BJ)": 6.55}, "dipole_e_Å": -0.02}, {"state": "the path's end", "is": "a minimum", "energy_eV": -1.56, "lengths_Å": {"Si112–F123": 1.59, "O125–H124": 0.96, "N111–H126": 1.01, "F123–H124": 4.51, "O125–H126": 2.3, "Si112–N111": 3.44}, "bonded_neighbours_Å": {"N111": "H126 1.01, H122 1.01, Si81 1.69", "Si112": "F123 1.59, F121 1.63, C117 1.83, C113 1.84", "F123": "Si112 1.59", "H124": "O125 0.96", "O125": "H124 0.96, H127 0.98", "H126": "N111 1.01"}, "bader_charges_e": {"N111": -1.68, "Si112": 3.02, "F123": -0.85, "H124": 0.65, "O125": -1.31, "H126": 0.48}, "gap_eV": {"r²SCAN+rVV10": 5.48, "HSE06-D3(BJ)": 6.34}, "dipole_e_Å": 0.39}, {"state": "the surface after the step", "is": "a minimum", "lengths_Å": {"N111–H126": 1.01}, "stiff_vibrations_per_cm": [1583, 3484, 3586], "bonded_neighbours_Å": {"N111": "H126 1.01, H122 1.02, Si81 1.71", "H126": "N111 1.01"}, "bader_charges_e": {"N111": -1.68, "H126": 0.46}, "gap_eV": {"r²SCAN+rVV10": 6.04, "HSE06-D3(BJ)": 6.97}, "band_edges_from_the_vacuum_eV": {"r²SCAN+rVV10": {"highest_filled": -7.46, "lowest_empty": -1.41}, "HSE06-D3(BJ)": {"highest_filled": -8.25, "lowest_empty": -1.28}}, "dipole_e_Å": 0.07}, {"state": "the first leaving gas", "is": "a molecule of H₂O", "lengths_Å": {"O125–H124": 0.96}, "stiff_vibrations_per_cm": [1636, 3783, 3887], "bonded_neighbours_Å": {"H124": "O125 0.96", "O125": "H127 0.96, H124 0.96"}, "bader_charges_e": {"H124": 0.62, "O125": -1.23}, "homo_lumo_gap_eV": {"r²SCAN+rVV10": 7.2, "HSE06-D3(BJ)": 7.96}}, {"state": "the second leaving gas", "is": "a molecule of SiC₂H₆F₂", "lengths_Å": {"Si112–F123": 1.6}, "bonded_neighbours_Å": {"Si112": "F121 1.60, F123 1.60, C117 1.84, C113 1.84", "F123": "Si112 1.60"}, "bader_charges_e": {"Si112": 3.04, "F123": -0.85}, "homo_lumo_gap_eV": {"r²SCAN+rVV10": 7.62, "HSE06-D3(BJ)": 7.98}}]}, "structures": {"about": "Positions in Å of the reacting groups and the atoms that hold them, with the vacuum along +z. The minima and saddles are r²SCAN+rVV10's. The slab is periodic in its plane, so two bonded atoms may be printed a cell apart.", "the path's start": "Si81 5.12 12.26 12.79; N111 4.84 11.57 14.33; Si112 4.29 12.51 15.68; C113 4.23 11.53 17.25; H114 3.19 11.34 17.54; H115 4.74 10.57 17.13; H116 4.73 12.07 18.05; C117 5.09 14.17 15.68; H118 6.18 14.08 15.75; H119 4.84 14.73 14.77; H120 4.74 14.75 16.54; F121 2.70 12.86 15.35; H122 4.49 10.61 14.29; F123 7.20 12.09 16.84; H124 7.21 11.20 16.47; O125 6.90 9.87 15.74; H126 6.43 10.23 14.98; H127 7.60 9.30 15.36", "saddle 1": "Si81 5.12 12.27 12.77; N111 4.79 11.53 14.28; Si112 4.47 12.58 15.70; C113 3.94 11.71 17.25; H114 2.86 11.69 17.38; H115 4.31 10.68 17.26; H116 4.39 12.19 18.12; C117 4.89 14.39 15.56; H118 5.95 14.60 15.70; H119 4.57 14.78 14.59; H120 4.32 14.94 16.32; F121 2.80 12.87 15.16; H122 4.00 10.90 14.15; F123 6.30 12.23 16.23; H124 6.65 11.07 15.96; O125 6.58 10.03 15.54; H126 5.93 10.30 14.80; H127 7.37 9.59 15.15", "saddle 2": "Si81 5.14 12.30 12.76; N111 4.86 11.63 14.36; Si112 4.26 12.81 15.99; C113 3.21 13.06 17.53; H114 2.53 13.91 17.42; H115 2.60 12.17 17.73; H116 3.85 13.22 18.41; C117 5.19 14.36 15.53; H118 5.09 15.09 16.33; H119 6.25 14.16 15.38; H120 4.79 14.81 14.62; F121 2.83 12.84 15.02; H122 4.15 10.90 14.28; F123 5.31 11.77 16.75; H124 6.42 9.70 16.33; O125 6.50 9.47 15.40; H126 5.69 11.12 14.68; H127 7.39 9.09 15.25", "the path's end": "Si81 5.11 12.25 12.81; N111 4.96 11.58 14.35; Si112 3.67 13.97 16.46; C113 2.63 15.00 17.57; H114 2.04 15.72 16.98; H115 1.93 14.39 18.15; H116 3.24 15.57 18.27; C117 4.85 14.92 15.42; H118 5.28 15.74 15.99; H119 5.66 14.28 15.06; H120 4.34 15.35 14.55; F121 2.63 13.15 15.53; H122 4.29 10.83 14.46; F123 4.41 12.86 17.33; H124 6.45 8.93 16.48; O125 6.52 9.21 15.56; H126 5.81 11.27 14.82; H127 7.39 8.88 15.24"}, "notes_on_the_results": {"doubts": ["The path's start lies 0.42 eV above the adsorbed complex. No path up to it was converged, so a higher saddle may lie there."]}, "run_times": ["relaxations with the learned potential PET-MAD and D3(BJ) (122 atoms): 138 s on 8 vCPUs (Intel Xeon).", "search for the step's paths with the learned potential PET-MAD and D3(BJ) (127 atoms): 5,796 s on 16 vCPUs (AMD EPYC).", "starts for a second search with the learned potential PET-MAD and D3(BJ) (127 atoms): 688 s on 8 vCPUs (AMD EPYC).", "searches for saddles and their ends with a learned potential, and not DFT (127 atoms): 57 s on one shared H100.", "single points on a second search's paths with the learned potential PET-MAD and D3(BJ) (127 atoms): 326 s on 4 vCPUs (AMD EPYC).", "search for the lowest product with the learned potential PET-MAD and D3(BJ), 2 runs (124 to 127 atoms): 302 to 442 s each on 16 vCPUs (AMD EPYC, Intel Xeon).", "first guesses at the step's saddles with the learned potential PET-MAD and D3(BJ) (124 atoms): 329 s on 16 vCPUs (Intel Xeon).", "relaxations with a learned potential, and not DFT (113 atoms): 31 s on one shared H100.", "checks of the proposed structures with the learned potential PET-MAD and D3(BJ) (124 atoms): 76 s on 8 vCPUs (AMD EPYC).", "search for adsorbed complexes with the learned potential PET-MAD and D3(BJ), 2 runs (127 atoms): 931 to 1,890 s each on 16 vCPUs (AMD EPYC, Intel Xeon).", "single points of a molecule or a capped cluster in HSE06-D3(BJ), ωB97M-V, r²SCAN+rVV10, in a triple-zeta basis, in PySCF, 11 runs (2 to 21 atoms): 9 to 159 s each on 8 vCPUs (AMD EPYC, Intel Xeon).", "CCSD(T) of a molecule or a capped cluster in a triple-zeta basis, with MP2 in a quadruple-zeta one, in PySCF, 6 runs (2 to 16 atoms): 6 to 117 s each on 8 vCPUs (AMD EPYC).", "CCSD(T) of a molecule or a capped cluster in a triple-zeta basis, with MP2 in a quadruple-zeta one, in PySCF, 5 runs (21 atoms): 544 to 805 s each on 16 vCPUs (AMD EPYC, Intel Xeon)."]}